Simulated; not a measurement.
{"formula": "CaTiO3", "space_group": "Cmcm", "property": "thermal expansion", "method": {"name": "harmonic phonons by finite displacements in r²SCAN", "program": "Our DFT code for the forces and phonopy 4.13 for the interpolation, with our own scripts for the force constants and sums", "known_error": "In our tests of r²SCAN, 11 of 136 crystals with a measured structure had an imaginary mode, and in 7 crystals whose lowest mode was at 20i to 73i cm⁻¹, VASP's lay within 9 cm⁻¹ of it."}, "notes": ["The remaining notes are on the crystal's structure and ground state.", "A real form can lie above another if it is made at high pressure or temperature. DFT can also misrank two forms, as r²SCAN puts rutile above anatase, and hcp Co above bcc.", "The gap in r²SCAN is typically 20 to 30% too narrow, by our tests."], "caution": "Some of these results are doubtful; see the notes after them.", "structure": {"cell": {"a": 7.599, "b": 7.675, "c": 7.668}, "sites": [["Ca", "4c", 0, 0.0097, 0.25], ["Ca", "4c", 0, 0.5148, 0.25], ["Ti", "8d", 0.25, 0.25, 0], ["O", "8e", 0.2052, 0, 0], ["O", "8f", 0, 0.2919, 0.0438], ["O", "8g", 0.2048, 0.745, 0.25]], "relaxed_in": "r²SCAN", "starting_structure": "a calculated one from the Materials Project"}, "values": {"mean_linear_expansion_at_300_K_1e-6_per_K": null}, "ground_state": {"method": "r²SCAN", "program": "our DFT code", "energy_above_hull_meV_per_atom": 12, "magnetic_order": "none"}, "notes_on_the_results": {"notes": ["No expansion was calculated, since the quasi-harmonic approximation needs every phonon to be real.", "There are imaginary modes at 3 of the 6 wavevectors that were calculated. The lowest calculated mode is 118i cm⁻¹ at Γ. It has 79% of its kinetic energy on O and 21% on Ca. O moves furthest. So the crystal would distort at 0 K, unless zero-point motion prevents it. Heat can make such a structure stable, which harmonic phonons can't show.", "The remaining notes are on the crystal's structure and ground state.", "The crystal lies 12 meV per atom above another structure of this formula, a measured one (COD 1567488) in space group Pnma."]}, "run_times": {"this_property": ["Our DFT code, r²SCAN single point, 23 runs (20 atoms, 64 k-points): 17 to 30 s each on 4 vCPUs (AMD EPYC), summing to 10 min.", "Our DFT code, r²SCAN single point, 60 runs (40 atoms, 32 k-points): 15 to 29 s each on 16 vCPUs (AMD EPYC), summing to 20 min.", "Our DFT code, r²SCAN DFPT permittivity and Born charges with their ground state (20 atoms, 72 k-points, further k-points of its own for the field's response): 18 s on 16 vCPUs (AMD EPYC).", "phonopy, phonon spectrum and thermal properties from given force constants (20 atoms): 5 s on 4 vCPUs (AMD EPYC).", "phonopy, phonon density of states from given force constants (20 atoms): 3 s on 4 vCPUs (AMD EPYC).", "Together these used 6.1 vCPU-hours."]}}